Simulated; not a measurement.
{"formula": "Cr3Fe3GeAs2", "space_group": "P-62m", "property": "band gap", "method": {"name": "HSE06, without phonons or spin–orbit coupling", "program": "dft", "known_error": "In our tests HSE06 closed several narrow gaps, of up to 0.3 eV, and an optical one of 0.75 eV. A zero can also be false where the real crystal has a lower symmetry."}, "notes": ["The run keeps the crystal's symmetry, so it could miss a gap that needs orbitals or charges to order.", "The remaining notes are on the crystal's structure and ground state.", "r²SCAN puts the magnetic metals Cr, Fe and Co too low in energy beside many of their compounds, so one that has been made can seem unstable, most of all where that element is among its competing phases.", "r²SCAN can give a metal moments that are too large, or that the real one lacks, and can choose the wrong order.", "r²SCAN's large moments on Cr made several metals' volumes over 5% too large in our tests."], "structure": {"cell": {"a": 6.143, "c": 3.919}, "sites": [["Cr", "3f", 0.4227, 0, 0], ["Fe", "3g", 0.7639, 0, 0.5], ["Ge", "1a", 0, 0, 0], ["As", "2d", "1/3", "2/3", 0.5]], "relaxed_in": "r²SCAN", "starting_structure": "a calculated one from the Materials Project"}, "values": {"band_gap_eV": 0.0}, "ground_state": {"method": "r²SCAN", "program": "dft", "energy_above_hull_meV_per_atom": 114, "band_gap_eV": 0.0, "magnetic_order": "ferrimagnetic"}, "notes_on_the_results": {"notes": ["Neither spin has a gap at the Fermi level in HSE06."]}, "run_times": {"this_property": ["HSE06 single point with band energies (9 atoms, 175 k-points, bands at 7 k-points, spin-polarised): 2.0 min on 16 vCPUs (AMD EPYC).", "HSE06 single point (9 atoms, 175 k-points, spin-polarised): 52 s on 16 vCPUs (Intel Xeon).", "Together these used 46 vCPU-minutes."]}}